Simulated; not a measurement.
{"formula": "Sr2CuPdO4", "space_group": "P4/mmm", "property": "magnetic moments under pressure", "method": {"name": "r²SCAN, from cells of slightly less and more volume with the shape and atoms relaxed, at 0 K", "program": "dft", "known_error": "In our tests of r²SCAN on three strongly magnetic metals, the net moment's fall with pressure was within 12% of the measured one in two of them, but three times too small in YFe₂, and in 29 crystals whose d ln m/d ln V was 1 or more, another meta-GGA found no magnetic order in half, and typically differed by a factor of two in the rest."}, "notes": ["The remaining notes are on the crystal's structure and ground state.", "r²SCAN binds monovalent Cu in oxides too weakly against divalent Cu and the metal, by about 0.1 eV for each Cu atom in our test against measurement. So it makes Cu₂O unstable against CuO and Cu, though the real one is stable.", "Without a U, r²SCAN can turn an insulating oxide or halide with moments into a metal.", "r²SCAN can give a metal moments that are too large, or that the real one lacks, and can choose the wrong order."], "structure": {"cell": {"a": 5.622, "c": 3.443}, "sites": [["Sr", "2e", 0, 0.5, 0.5], ["Cu", "1a", 0, 0, 0], ["Pd", "1c", 0.5, 0.5, 0], ["O", "4j", 0.2423, 0.2423, 0]], "relaxed_in": "r²SCAN", "starting_structure": "a calculated one, made by putting other elements into a structure from the Materials Project or the Crystallography Open Database and relaxing it with the learned potential PET-OMat"}, "values": {"log_moment_slope_with_log_volume": 0.29, "hydrostatic_bulk_modulus_GPa": 115}, "ground_state": {"method": "r²SCAN", "program": "dft", "energy_above_hull_meV_per_atom": 39, "magnetic_order": "antiferromagnetic"}, "notes_on_the_results": {"notes": ["With 2% less and more volume (steps of 0.02 in ln V), and the shape and atoms relaxed, in the same magnetic order, the pressure changes by +2.39 and −2.20 GPa, which is a bulk modulus of 115 GPa. Each 1% of volume changes a by 0.21% and c by 0.58%.", "The integral of the spin density's size, which is 0.10 μB per atom, changes by −0.71% when squeezed and by +0.46% when stretched, so d ln m/d ln V is 0.29."]}, "run_times": {"this_property": ["r²SCAN relaxation in a fixed cell, 6 runs (32 atoms, 224 k-points, spin-polarised): from 48 s (2 steps) to 1.9 min (4 steps) on 16 vCPUs, summing to 9.0 min."]}}